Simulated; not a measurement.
{"material": "amorphous SiO₂/largely crystalline HfO₂ with an oxide layer of 75% Ce and 25% Tc", "family": "dipole layers between amorphous silica and largely crystalline hafnia", "design": {"dopant": "Ce", "codopant": "Tc", "share": 25}, "added_cations_1e14_per_cm2": {"Ce": 5.44, "Tc": 1.81}, "method": "Learned potentials made this structure. NEP89 quenched the two films, and PET-MAD relaxed them, and then, with every mass set to 25 u, melted the middle of the stack at 5000 K, held it at 3200 K for 4.5 ps, cooled it to 1400 K in 9 ps and then to 100 K, and relaxed it. r²SCAN at 500 eV (PAW, Γ point, dipole correction) then relaxed it for up to 12 steps, towards 0.12 eV/Å. Atoms tagged 0 stayed where the potentials put them, and those tagged 2 moved as one body. The undoped stacks' and crystalline oxides' values were calculated beforehand in the DFT code, with the same PAW files. A threshold shift is the vacuum step of a blank, which is the same stack with a layer of HfO₂, less this stack's. In trials with Tc alone, no chain of bonds joined the silica to the hafnia in 8 of 11 cells. The shift of such a cell is that of two separate faces with the oxide between them, and not of a bonded gate stack.", "check_against_measurements": "This method missed its check: for six elements, differences between mean shifts were 0.32 V off, where 0.25 was allowed and predicting no change gives 0.44. That supports a large change's direction, and not its size. The other quantities are unchecked. No measured shift was compared for Ce. No measured shift was compared for Tc.", "limits": "There is no silicon channel, gate metal or fixed charge, and the layer was put at the interface by hand. The potentials have no explicit long-range electrostatics. PET-MAD's energies favour large dipoles more than r²SCAN's do, so it probably exaggerates differences between layers. The slab's free faces can set its gap. The melt's height is fixed by an assumed volume for each oxide, which the added thickness mostly repeats.", "note": "This is one small glass. Its step scatters from glass to glass by 0.6 to 1.2 V, depending on the layer, so only the mean of many is a prediction. A state's shares are as the DFT code divides it among the atoms, and another division would give other shares.", "zero_of_the_shifts": "The blank only adds HfO₂ to HfO₂, which should shift nothing, yet its vacuum step lies 0.26 ± 0.05 V from that of the stack with no layer, for an unknown cause. So the zero of these shifts is unsure by about that much, and those from the blank were mostly more negative than the measured ones.", "threshold_shift_of_all_cells_V": {"mean": -0.52, "standard_error": 0.061, "cells": 114, "mean_from_the_stack_with_no_layer": -0.253}, "r2SCAN": {"vacuum_step_hafnia_less_silica_eV": -0.842, "slab_gap_eV": 1.2, "highest_filled_state_shares": {"O": 0.95, "Si": 0.0, "Hf": 0.05, "Ce": 0.0, "Tc": 0.0}, "lowest_empty_state_shares": {"O": 0.44, "Si": 0.01, "Hf": 0.02, "Ce": 0.08, "Tc": 0.46}, "threshold_shift_V": -0.528, "largest_force_left_eV_per_angstrom": 0.12, "dopants": {"Ce": {"effective_coordination_number": 4.9, "oxygen_bond_angstrom": 2.219, "share_of_its_oxygens_on_Si": 0.37, "share_of_its_oxygens_on_Hf": 0.6}, "Tc": {"effective_coordination_number": 4.38, "oxygen_bond_angstrom": 1.753, "share_of_its_oxygens_on_Si": 0.11, "share_of_its_oxygens_on_Hf": 0.56}}, "Si_O_Si_bridges": 39, "oxygens_on_one_Si": 18, "O_O_bonds": 0}, "structure_from_the_learned_potentials": {"cell_angstrom": [10.5, 10.5, 30.0], "elements": "O O Si O O O O Si Si O O Si O O O Si O O Si Si Si O O Si O O O Si O O Si Si O O O O O Si Si O O O Si Si O O Si O O Si O O O O O O O O O Si O Si Si O O O O Si Si O O Si Hf O O O Hf Hf O O O Hf O Hf O Hf Hf O O Hf Hf O O O O Hf O O O O Hf Hf O Hf Hf O O O O O O O O O Hf Hf Hf Hf O O O O O Hf O O Hf O O O O Hf O O O Hf Hf O O O Hf O O O O O O O Ce O Ce Tc O O O O O Ce O O Ce Tc O O O Ce O Ce O O O", "tags": "100010111010110001101101111100110011101101010001000101011110010100001000112212121111212222222122211212122112112211121222122111111112122211221221111111111111111111111111111", "positions_angstrom": [[9.552, 2.878, 10.282], [0.514, 7.755, 7.851], [7.578, 5.099, 5.889], [5.448, 2.96, 7.243], [3.199, 10.494, 10.699], [6.96, 9.418, 5.672], [2.856, 0.442, 13.68], [9.787, 0.852, 15.305], [2.616, 0.56, 9.304], [1.35, 4.02, 5.305], [10.012, 4.293, 15.3], [0.034, 3.964, 6.289], [1.246, 1.385, 9.572], [6.088, 5.576, 17.636], [3.249, 5.728, 5.535], [6.077, 6.374, 8.143], [7.47, 6.648, 5.315], [10.071, 6.228, 9.808], [10.123, 1.441, 9.856], [3.808, 7.034, 6.299], [6.824, 0.032, 15.498], [6.172, 4.091, 11.494], [5.039, 7.69, 5.47], [2.084, 0.812, 15.059], [1.649, 6.962, 11.504], [8.063, 9.31, 9.84], [6.998, 1.1, 10.631], [5.153, 4.85, 10.542], [6.71, 7.757, 7.576], [0.316, 5.029, 7.481], [6.834, 10.38, 9.558], [7.292, 4.918, 16.738], [4.504, 6.445, 7.673], [2.979, 3.756, 7.376], [6.067, 0.846, 14.285], [4.692, 9.054, 12.353], [8.427, 10.449, 15.238], [4.164, 3.02, 8.2], [0.072, 6.747, 11.339], [9.779, 0.356, 11.066], [4.05, 3.232, 5.052], [2.065, 6.059, 9.126], [5.555, 2.891, 5.637], [4.259, 9.266, 10.821], [9.461, 0.794, 8.483], [3.743, 1.508, 8.609], [9.966, 0.881, 6.954], [5.503, 9.548, 9.868], [0.534, 10.145, 6.641], [2.902, 4.169, 5.785], [2.411, 9.718, 8.38], [6.107, 5.961, 9.712], [6.595, 4.036, 5.125], [6.178, 9.055, 15.208], [0.008, 2.388, 6.677], [3.233, 6.522, 16.731], [3.864, 5.594, 11.166], [2.285, 5.374, 14.228], [3.628, 7.945, 10.147], [0.559, 6.25, 8.492], [9.084, 4.483, 5.723], [8.93, 9.441, 11.21], [1.488, 8.949, 7.295], [4.511, 3.818, 9.51], [8.576, 0.774, 6.143], [6.12, 1.372, 5.462], [6.996, 5.216, 7.424], [7.029, 0.372, 6.398], [2.823, 6.614, 10.463], [2.605, 8.134, 6.409], [6.599, 0.377, 8.022], [6.583, 7.89, 5.952], [4.151, 0.248, 20.701], [2.739, 9.038, 21.309], [6.435, 5.543, 24.94], [1.516, 0.295, 23.134], [9.236, 3.695, 20.796], [2.627, 9.042, 23.416], [2.617, 5.794, 21.228], [9.293, 3.793, 22.935], [3.302, 8.359, 15.034], [3.959, 7.319, 20.848], [6.548, 3.789, 19.677], [10.13, 3.684, 17.243], [3.993, 2.045, 24.904], [1.333, 9.024, 19.666], [0.041, 0.291, 24.521], [4.046, 0.295, 22.94], [9.242, 2.044, 24.895], [2.63, 2.044, 23.424], [7.877, 5.542, 23.412], [9.24, 5.547, 24.891], [6.437, 9.038, 24.94], [2.75, 0.084, 19.196], [1.184, 2.043, 24.948], [5.292, 0.289, 24.525], [4.044, 3.792, 22.94], [7.062, 6.872, 19.506], [0.29, 0.532, 19.741], [6.763, 3.79, 23.133], [9.018, 7.392, 20.624], [5.29, 7.29, 24.518], [0.661, 3.542, 20.516], [5.291, 3.791, 24.526], [7.879, 2.042, 23.418], [8.462, 5.493, 21.202], [0.236, 6.797, 19.688], [1.514, 3.793, 23.134], [2.795, 7.647, 19.177], [4.92, 6.457, 14.232], [9.291, 7.291, 22.929], [6.763, 0.291, 23.13], [7.149, 3.314, 16.914], [0.698, 5.569, 17.418], [1.65, 1.922, 19.609], [0.038, 3.792, 24.523], [4.355, 9.756, 14.138], [2.627, 5.544, 23.418], [1.183, 5.545, 24.942], [9.295, 0.296, 22.933], [7.878, 9.05, 21.217], [4.041, 7.29, 22.934], [6.436, 2.039, 24.944], [7.125, 1.978, 18.436], [9.706, 1.832, 16.575], [1.036, 8.606, 17.614], [9.126, 0.121, 20.819], [8.308, 1.992, 21.307], [4.9, 8.764, 17.731], [5.585, 1.061, 19.556], [5.189, 8.947, 20.504], [0.038, 7.292, 24.515], [8.835, 8.229, 18.662], [1.51, 7.293, 23.123], [3.994, 9.04, 24.89], [7.877, 9.041, 23.41], [9.928, 7.215, 17.318], [8.724, 5.367, 17.446], [6.761, 7.292, 23.123], [1.185, 9.039, 24.94], [3.053, 8.724, 16.962], [9.242, 9.043, 24.886], [3.992, 5.545, 24.896], [1.687, 2.392, 14.947], [8.122, 0.357, 19.101], [0.662, 10.496, 15.301], [10.16, 5.498, 12.266], [1.475, 3.177, 18.08], [7.508, 7.3, 14.186], [2.917, 1.87, 21.156], [1.882, 5.421, 19.198], [5.996, 5.418, 19.544], [4.298, 4.271, 15.655], [9.879, 8.181, 11.526], [3.11, 0.166, 16.188], [7.617, 6.44, 12.35], [10.373, 8.942, 21.03], [6.576, 9.201, 18.755], [5.546, 5.931, 21.193], [8.467, 3.439, 12.784], [0.382, 3.646, 13.714], [3.68, 5.753, 15.184], [9.727, 1.629, 13.864], [8.004, 9.68, 12.521], [4.267, 5.562, 19.197], [8.253, 4.699, 11.191], [6.592, 0.554, 17.011], [7.735, 1.394, 12.641], [8.963, 3.057, 18.882], [9.12, 7.564, 15.572], [7.206, 5.49, 15.251]]}, "structure_after_r2SCAN": {"cell_angstrom": [10.5, 10.5, 30.0], "elements": "O O Si O O O O Si Si O O Si O O O Si O O Si Si Si O O Si O O O Si O O Si Si O O O O O Si Si O O O Si Si O O Si O O Si O O O O O O O O O Si O Si Si O O O O Si Si O O Si Hf O O O Hf Hf O O O Hf O Hf O Hf Hf O O Hf Hf O O O O Hf O O O O Hf Hf O Hf Hf O O O O O O O O O Hf Hf Hf Hf O O O O O Hf O O Hf O O O O Hf O O O Hf Hf O O O Hf O O O O O O O Ce O Ce Tc O O O O O Ce O O Ce Tc O O O Ce O Ce O O O", "tags": "100010111010110001101101111100110011101101010001000101011110010100001000112212121111212222222122211212122112112211121222122111111112122211221221111111111111111111111111111", "positions_angstrom": [[9.62, 2.946, 10.168], [0.514, 7.755, 7.851], [7.578, 5.099, 5.889], [5.448, 2.96, 7.243], [3.214, 10.498, 10.695], [6.96, 9.418, 5.672], [2.627, 0.402, 13.63], [9.484, 0.739, 15.33], [2.62, 0.558, 9.3], [1.35, 4.02, 5.305], [9.611, 4.146, 15.212], [0.034, 3.964, 6.289], [1.256, 1.384, 9.58], [5.653, 5.37, 17.534], [3.249, 5.728, 5.535], [6.077, 6.374, 8.143], [7.47, 6.648, 5.315], [10.048, 6.272, 9.792], [10.131, 1.465, 9.836], [3.808, 7.034, 6.299], [6.533, -0.05, 15.499], [6.13, 4.058, 11.478], [5.039, 7.69, 5.47], [1.788, 0.747, 14.978], [1.59, 6.965, 11.511], [8.064, 9.355, 9.85], [6.934, 1.132, 10.59], [5.115, 4.852, 10.55], [6.71, 7.757, 7.576], [0.316, 5.029, 7.481], [6.81, 10.376, 9.551], [6.87, 4.802, 16.608], [4.504, 6.445, 7.673], [2.979, 3.756, 7.376], [5.855, 0.785, 14.253], [4.608, 9.004, 12.366], [8.143, 10.31, 15.388], [4.164, 3.02, 8.2], [0.005, 6.787, 11.341], [9.772, 0.419, 11.07], [4.05, 3.232, 5.052], [2.046, 6.035, 9.143], [5.555, 2.891, 5.637], [4.236, 9.24, 10.817], [9.461, 0.794, 8.483], [3.743, 1.508, 8.609], [9.966, 0.881, 6.954], [5.508, 9.505, 9.893], [0.534, 10.145, 6.641], [2.902, 4.169, 5.785], [2.411, 9.718, 8.38], [6.088, 5.946, 9.709], [6.595, 4.036, 5.125], [5.868, 8.984, 15.202], [0.008, 2.388, 6.677], [2.747, 6.444, 16.604], [3.83, 5.597, 11.184], [1.886, 5.259, 14.112], [3.579, 7.937, 10.14], [0.559, 6.25, 8.492], [9.084, 4.483, 5.723], [8.906, 9.522, 11.236], [1.488, 8.949, 7.295], [4.473, 3.834, 9.509], [8.576, 0.774, 6.143], [6.12, 1.372, 5.462], [6.996, 5.216, 7.424], [7.029, 0.372, 6.398], [2.778, 6.609, 10.482], [2.605, 8.134, 6.409], [6.599, 0.377, 8.022], [6.583, 7.89, 5.952], [3.637, 0.241, 20.63], [2.198, 9.017, 21.2], [5.862, 5.518, 24.833], [0.943, 0.27, 23.027], [8.696, 3.686, 20.708], [2.054, 9.017, 23.309], [2.103, 5.777, 21.114], [8.72, 3.768, 22.828], [2.928, 8.327, 14.935], [3.427, 7.313, 20.746], [6.016, 3.728, 19.565], [9.67, 3.631, 17.154], [3.419, 2.02, 24.797], [0.84, 9.097, 19.551], [-0.533, 0.266, 24.414], [3.473, 0.27, 22.833], [8.668, 2.019, 24.788], [2.057, 2.019, 23.318], [7.304, 5.517, 23.305], [8.666, 5.522, 24.784], [5.863, 9.013, 24.833], [2.247, 0.109, 19.111], [0.61, 2.018, 24.841], [4.718, 0.264, 24.418], [3.47, 3.767, 22.834], [6.406, 6.864, 19.467], [-0.212, 0.553, 19.721], [6.189, 3.765, 23.026], [8.446, 7.341, 20.509], [4.717, 7.265, 24.411], [0.128, 3.552, 20.418], [4.718, 3.766, 24.419], [7.305, 2.017, 23.311], [7.855, 5.461, 21.097], [-0.436, 6.616, 19.536], [0.94, 3.768, 23.028], [2.238, 7.637, 19.086], [4.506, 6.352, 14.206], [8.717, 7.266, 22.822], [6.19, 0.266, 23.024], [6.851, 3.186, 16.752], [0.241, 5.535, 17.281], [1.136, 1.936, 19.538], [-0.535, 3.768, 24.416], [4.076, 9.675, 14.126], [2.054, 5.519, 23.311], [0.609, 5.52, 24.835], [8.721, 0.271, 22.826], [7.338, 9.038, 21.098], [3.468, 7.265, 22.827], [5.862, 2.014, 24.837], [6.662, 1.968, 18.386], [9.507, 1.703, 16.609], [0.508, 8.571, 17.542], [8.605, 0.1, 20.736], [7.766, 1.974, 21.188], [4.384, 8.674, 17.633], [5.095, 0.995, 19.492], [4.644, 8.934, 20.414], [-0.535, 7.267, 24.408], [8.207, 8.145, 18.529], [0.936, 7.268, 23.016], [3.42, 9.015, 24.783], [7.304, 9.016, 23.303], [9.428, 7.15, 17.277], [8.263, 5.311, 17.338], [6.188, 7.267, 23.016], [0.611, 9.014, 24.833], [2.566, 8.634, 16.858], [8.669, 9.018, 24.779], [3.418, 5.52, 24.789], [1.375, 2.318, 14.865], [7.641, 0.33, 19.008], [0.369, 10.41, 15.167], [10.038, 5.528, 12.226], [1.049, 3.216, 18.027], [7.171, 7.194, 14.08], [2.391, 1.87, 21.069], [1.329, 5.386, 19.107], [5.415, 5.379, 19.442], [3.85, 4.133, 15.608], [9.837, 8.235, 11.539], [2.753, 0.106, 16.154], [7.517, 6.421, 12.212], [9.832, 8.876, 20.838], [6.065, 9.208, 18.685], [4.953, 5.704, 21.124], [8.442, 3.395, 12.6], [0.085, 3.567, 13.628], [3.259, 5.62, 15.115], [9.308, 1.564, 13.93], [7.92, 9.769, 12.499], [3.735, 5.656, 19.022], [8.211, 4.705, 11.03], [6.13, 0.5, 16.966], [7.443, 1.436, 12.658], [8.488, 3.016, 18.797], [8.722, 7.471, 15.478], [6.804, 5.375, 15.116]]}, "run_times": ["melt and quench of 2 cells with the learned potential PET-MAD, 64 runs (171 atoms): 2,659 to 7,281 s each on 4 vCPUs (AMD EPYC, Intel Xeon).", "r²SCAN relaxation, 127 runs (171 atoms): 703 to 15,956 s each on 16 vCPUs (AMD EPYC, Intel Xeon).", "HSE06 single point, 4 runs (171 atoms): 905 to 3,491 s each on 16 vCPUs (AMD EPYC, Intel Xeon).", "r²SCAN relaxation, with no result as it passed its time limit: 21,604 s on 16 vCPUs (AMD EPYC)."]}